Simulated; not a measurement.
{"formula": "MnFe2SnC", "space_group": "C2/m", "property": "relaxed structure and formation energy", "method": {"name": "r²SCAN", "program": "dft", "known_error": "On magnetic metals in our tests, it missed measured formation enthalpies by 0.08 eV per atom and volumes by 2% on average. Its competing phases and elements may have used any of our builds. Put on one zero, their energies agreed within 0.13 meV per atom in nine of ten, but about one magnetic run in fifty ended in another state."}, "notes": ["A learned potential took the relaxation's first steps, and DFT finished it. No distortion of lower symmetry was looked for, except any that an order of spins or orbitals brings, so the crystal may be unstable against one.", "The values with spin–orbit coupling rest on a further run, with no atom moved and the spins started along c. All the others leave it out.", "The hull is built from a list of measured and predicted phases of these elements, in the same method. Most of those were relaxed by a learned potential and then loosely by DFT, which in a few left the potential's cell as it was.", "In our tests the cohesive energies of 22 transition metals missed by 0.4 eV per atom on average, and a compound carries its elements' errors in proportion.", "The states at the Fermi level are averaged over about 0.1 eV.", "Our list of phases has no other structure of this formula, so none was compared.", "r²SCAN puts the magnetic metals Cr, Fe and Co too low in energy beside many of their compounds, so one that has been made can seem unstable, most of all where that element is among its competing phases. In our tests, the formation energies of CoSb, Co₂P, Zr₂Co, HfCo₂, FeGe, FeSi and Cr₃Si lay about 0.1 to 0.2 eV per atom above measured ones, but those of Pt's alloys with Cr or Fe (CrPt₃, FePt, FePt₃ and Fe₃Pt) lay about as far below. r²SCAN puts grey tin, the reference for Sn, about 0.1 eV per atom too far below white tin, the metal (against the real difference in Mehl et al., arXiv:2010.07168). So a metal's formation energy can be about 0.1 eV too high for each Sn atom, as our fit to measured intermetallics also finds, with a wide scatter. That changes its energy above the hull only where elemental Sn is a competing phase.", "r²SCAN can give a metal moments that are too large, or that the real one lacks, and can choose the wrong order."], "structure": {"cell": {"a": 5.652, "b": 5.543, "c": 4.038, "beta": 93.14}, "sites": [["Mn", "2a", 0, 0, 0], ["Fe", "4f", 0.25, 0.25, 0.5], ["Sn", "2b", 0, 0.5, 0], ["C", "2c", 0, 0, 0.5]], "relaxed_in": "r²SCAN", "before_relaxation": {"source": "a calculated one from the Alexandria database", "space_group": "P4/mmm", "cell": {"a": 3.885, "c": 3.855}, "sites": [["Mn", "1a", 0, 0, 0], ["Fe", "2e", 0, 0.5, 0.5], ["Sn", "1c", 0.5, 0.5, 0], ["C", "1b", 0, 0, 0.5]]}}, "values": {"formation_energy_eV_per_atom": 0.059, "energy_above_hull_meV_per_atom": 90, "cohesive_energy_eV_per_atom": 4.63, "band_gap_eV": 0.0, "states_at_fermi_level_per_eV_per_atom": 0.29, "unenhanced_sommerfeld_coefficient_mJ_per_K2_per_mol_of_atoms": 0.69, "density_g_per_cm3": 7.82, "volume_Å3_per_atom": 12.63, "magnetic_order": "antiferromagnetic", "kind_of_order_is_decided_in_this_method": true, "net_moment_μB_per_formula_unit": 0.0, "formation_energy_with_spin_orbit_eV_per_atom": 0.06, "band_gap_with_spin_orbit_eV": 0.0, "states_at_fermi_level_with_spin_orbit_per_eV_per_atom": 0.29, "dimensions_of_bonding": 3, "is_polar": false, "nearest_neighbours_Å": {"Fe–C": 1.98, "Mn–C": 2.02, "Fe–Sn": 2.77}, "neighbours": {"Mn": "2 C at 2.02 Å (180° apart), 8 Fe (4 at 2.77 and 4 at 2.88 Å) and 4 Sn (2 at 2.77 and 2 at 2.83 Å)", "Fe": "2 C at 1.98 Å (180° apart), 4 Mn (2 at 2.77 and 2 at 2.88 Å), 4 Sn (2 at 2.77 and 2 at 2.88 Å) and 4 Fe (2 at 2.77 and 2 at 2.83 Å)", "Sn": "8 Fe (4 at 2.77 and 4 at 2.88 Å) and 4 Mn (2 at 2.77 and 2 at 2.83 Å) [cuboctahedron]", "C": "4 Fe at 1.98 Å and 2 Mn at 2.02 Å [CFe₄Mn₂ octahedron]"}, "shortest_distances_of_other_pairs_Å": {"Mn–Mn": 3.96, "Sn–Sn": 3.96}, "lowest_mixture_of_other_formulas": [{"formula": "Fe", "share_of_atoms": 0.4}, {"formula": "Mn3SnC", "space_group": "Pm-3m", "share_of_atoms": 0.333, "formation_energy_eV_per_atom": -0.094, "structure_is_from": "the Materials Project"}, {"formula": "C", "share_of_atoms": 0.133}, {"formula": "Sn", "share_of_atoms": 0.133}], "energy_above_that_mixture_meV_per_atom": 90}, "notes_on_the_results": {"notes": ["The crystal's relaxation began in space group P4/mmm with 5 atoms in the primitive cell, and didn't keep that symmetry.", "The formation energy is relative to antiferromagnetic δ-Mn (lower in r²SCAN than its usual form), ferromagnetic bcc Fe, grey Sn and graphite.", "It has no gap, as the valence and conduction bands overlap, by at least 0.36 eV.", "With spin–orbit coupling it has no gap, as the valence and conduction bands overlap by at least 0.34 eV. Without it there is none, as they overlap by at least 0.36 eV. The two overlaps come from different k-points, so a change in them needn't all be the coupling's."]}, "run_times": {"relaxation_and_ground_state": ["The learned potential PET-OMat, first guess at the structure, which DFT may not use (5 atoms): 9 s on 4 vCPUs (Intel Xeon).", "r²SCAN single point, 18 runs: from 6 s (5 atoms, 490 k-points, light settings) to 27 s (10 atoms, 320 k-points, spin-polarised, light settings) on 4 vCPUs (AMD EPYC), summing to 3.1 min.", "r²SCAN single point, 4 runs (10 atoms, spin-polarised): from 6 s to 16 s (both of those: 245 k-points, light settings) on 16 vCPUs (AMD EPYC), summing to 43 s.", "r²SCAN relaxation, 2 runs (5 atoms, spin-polarised): 16 s (588 k-points, 4 steps) and 20 s (640 k-points, 7 steps) on 4 vCPUs (AMD EPYC).", "r²SCAN relaxation, 2 runs (spin-polarised): 10 s (5 atoms, 1,372 k-points, 4 steps) and 17 s (10 atoms, 7×7×7 k-mesh, 7 steps) on 16 vCPUs (AMD EPYC).", "r²SCAN single point with band energies, 2 runs (10 atoms, 9×9×9 k-mesh, spin-polarised): 17 s (bands at 38 k-points) and 31 s (bands at 476 k-points) on 16 vCPUs (AMD EPYC).", "r²SCAN single point with density of states (10 atoms, 144 k-points, 1,152-point k-mesh for the density of states, spin-polarised): 18 s on 16 vCPUs (AMD EPYC).", "r²SCAN+SOC single point with density of states (10 atoms, 144 k-points, 1,152-point k-mesh for the density of states): 55 s on 16 vCPUs (AMD EPYC).", "r²SCAN+SOC single point with band energies (10 atoms, 144 k-points, bands at 13 k-points): 20 s on 16 vCPUs (AMD EPYC).", "Together these used 72 vCPU-minutes."]}}